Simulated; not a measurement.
{"formula": "Sr3Ga3Ge2TaO14", "space_group": "P321", "property": "electric field gradients and quadrupole couplings", "method": {"name": "r²SCAN", "program": "dft", "known_error": "In our tests on 74 crystals, 83 quadrupole couplings of various elements lay typically 10% from the measured ones, and within 25% four times in five, though small ones can be far off."}, "notes": ["The gradients are for atoms at rest. Vzz is the tensor's principal value of largest size. A coupling is the size of eQVzz/h, for the isotope's tabulated quadrupole moment Q (Stone, IAEA, INDC(NDS)-0833, 2021). A site's number counts its element's sites in the structure's order.", "Spin–orbit coupling is left out, which can move the gradients at and beside Ta. In our tests it moved some heavy elements' by next to nothing, and Bi's in Bi₂Se₃ by over half.", "The remaining notes are on the crystal's structure and ground state.", "In a wide-gap oxide of Ti, V, Nb, Ta, Mo or W, the gap in r²SCAN is typically 0 to 15% below the measured edge of absorption, by our tests."], "structure": {"cell": {"a": 8.395, "c": 5.118}, "sites": [["Sr", "3e", 0.4248, 0, 0], ["Ga", "3f", 0.7516, 0, 0.5], ["Ge", "2d", "1/3", "2/3", 0.4688], ["Ta", "1a", 0, 0, 0], ["O", "2d", "1/3", "2/3", 0.8038], ["O", "6g", 0.0905, 0.2183, 0.7674], ["O", "6g", 0.1589, 0.6951, 0.3204]], "relaxed_in": "r²SCAN", "starting_structure": "a calculated one from the Materials Cloud three-dimensional crystals database, as copied in the data set Massive Atomic Diversity"}, "values": {"sites": {"Sr": {"Vzz_1e21_V_per_m2": 3.92, "asymmetry": 0.59, "isotope": "87Sr", "quadrupole_coupling_size_MHz": 28.9, "highest_NQR_line_MHz": 4.68}, "Ga": {"Vzz_1e21_V_per_m2": -5.88, "asymmetry": 0.02, "Vzz_axis": "at 26° to its shortest bond (to O)", "isotope": "69Ga", "quadrupole_coupling_size_MHz": 24.3, "highest_NQR_line_MHz": 12.1}, "Ge": {"Vzz_1e21_V_per_m2": -6.83, "asymmetry": 0.0, "isotope": "73Ge", "quadrupole_coupling_size_MHz": 32.4, "highest_NQR_line_MHz": 5.4}, "Ta": {"Vzz_1e21_V_per_m2": -14.1, "asymmetry": 0.0, "isotope": "181Ta", "quadrupole_coupling_size_MHz": 1078, "highest_NQR_line_MHz": 231}, "O1": {"Vzz_1e21_V_per_m2": 9.47, "asymmetry": 0.0, "isotope": "17O", "quadrupole_coupling_size_MHz": 5.86, "highest_NQR_line_MHz": 1.76}, "O2": {"Vzz_1e21_V_per_m2": 6.08, "asymmetry": 0.07, "isotope": "17O", "quadrupole_coupling_size_MHz": 3.77, "highest_NQR_line_MHz": 1.13}, "O3": {"Vzz_1e21_V_per_m2": 8.42, "asymmetry": 0.49, "isotope": "17O", "quadrupole_coupling_size_MHz": 5.21, "highest_NQR_line_MHz": 1.5}}}, "ground_state": {"method": "r²SCAN", "program": "dft", "energy_above_hull_meV_per_atom": 0, "magnetic_order": "none"}, "notes_on_the_results": {"notes": ["Among the atoms of Ga, Vzz lies along 3 different directions.", "By Löwdin's projections, Ga's p orbital along the axis of Vzz holds 0.44 electrons, and the two across it 0.42 each on average. These counts move charge from anions to cations, so they compare only between sites with like neighbours, and to about 0.03 electron. In our tests an imbalance of under 0.2 electron followed the gradient poorly."]}, "run_times": {"this_property": ["r²SCAN single point with electric field gradients (23 atoms, 180 k-points): 8 s on 16 vCPUs (AMD EPYC).", "r²SCAN single point (23 atoms, 180 k-points): 13 s on 16 vCPUs (AMD EPYC).", "Together these used 5.6 vCPU-minutes."]}}